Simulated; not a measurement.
{"formula": "BiMnO3", "space_group": "Pnma", "property": "pair of antisites", "of": {"defect": "Bi and Mn on each other's sites", "charge": 0}, "method": {"name": "r²SCAN+U (U = 1.7 eV on Mn) supercell, relaxed in a fixed cell", "program": "dft", "known_error": "It wasn't checked against measurement; in our tests larger cells changed it by up to 0.52 eV, and may change it by more where the two atoms aren't neighbours or leave their sites."}, "notes": ["Two nearby atoms of unlike elements, from among Bi and Mn, were exchanged in a ferromagnetic supercell of 80 atoms that repeats every 11.0 Å, and all atoms were relaxed in the fixed cell.", "Only the neutral defect was calculated, though in a crystal with a gap a charged one may cost less.", "The values leave out spin–orbit coupling.", "The remaining notes are on the crystal's structure and ground state.", "In our tests on oxides, the gap in r²SCAN with a U missed measured ones by 0.5 eV on average, and was about as often too wide as too narrow.", "r²SCAN+U can choose the wrong magnetic order, or give one to a crystal that really has none."], "caution": "Some of these results are doubtful; see the notes after them.", "values": {"energy_to_exchange_two_nearby_atoms_eV": 1.92}, "structure": {"cell": {"a": 5.671, "b": 7.669, "c": 5.569}, "sites": [["Bi", "4c", 0.0389, 0.25, 0.4972], ["Mn", "4a", 0, 0, 0], ["O", "4c", 0.4715, 0.25, 0.6014], ["O", "8d", 0.2116, 0.5457, 0.6713]], "relaxed_in": "r²SCAN+U (U = 1.7 eV on Mn)", "starting_structure": "a calculated one from the Materials Project"}, "ground_state": {"method": "r²SCAN+U", "program": "dft", "energy_above_hull_meV_per_atom": 32, "magnetic_order": "ferromagnetic"}, "notes_on_the_results": {"notes": ["The cheapest pair is Bi–Mn (3.61 Å), whose exchange takes 1.92 eV.", "The mean distance to the atoms that were nearest to each site goes from 2.35 to 2.19 Å with Mn on Bi's site (4 O) and from 1.97 to 2.28 Å with Bi on Mn's site (4 O, which end at 2.21 to 2.39 Å). The distances that shorten by 0.4 Å or more, to under 3.6 Å, are 5 Bi–O from 2.78 to 2.35 Å, 1 Mn–O from 4.16 to 3.53 Å and 1 O–O from 2.97 to 2.55 Å. One O atom moves by 0.7 Å.", "The exchanged atoms' moments: Mn −4.2 μB, against +3.4 on its own site. Each is counted in a sphere whose size follows the atom's shortest bond, so part of a change can come from that. It changes the crystal's net moment by −10.00 μB. The crystal's gap in r²SCAN+U is 0.42 eV, and the swap leaves no level deep in it, and no free electrons or holes.", "With a U, electrons can settle in several states. Those beside the swap weren't fully searched, and no start moved an electron between atoms, so a lower state may have been missed.", "One Bi lies 6.4 Å away, about as far as the supercell reaches, yet its bond to one O, which is 4.6 Å from the defect, goes from 2.43 to 2.53 Å. So the distortion may be that of the defect and its copies together, and a lone one's may differ. A learned potential (PET-OMat) gave DFT its first guesses, and found no other low minimum by pushing the atoms around this pair, leaving aside any in which it goes back. Also relaxed: Bi–Mn (3.40 Å), 0.08 eV higher; Bi–Mn (3.24 Å), 0.08 eV higher; Bi–Mn (3.37 Å), 0.17 eV higher.", "The remaining notes are on the crystal's structure and ground state.", "Another structure of this formula, one from the Materials Project in space group C2/c, lies 11 meV per atom below the crystal."]}, "run_times": {"this_property": ["The learned potential PET-OMat, relaxations of a supercell with an antisite pair (80 atoms, 4 defect positions): 33 s on 16 vCPUs (Intel Xeon).", "r²SCAN+U relaxation in a fixed cell, 9 runs (80 atoms, 2×2×2 k-mesh, spin-polarised): from 1.8 min (5 steps) to 7.6 min (19 steps) on 16 vCPUs (Intel Xeon), summing to 32 min.", "r²SCAN+U single point, 9 runs (spin-polarised): from 45 s (20 atoms, 192 k-points) to 8.6 min (80 atoms, 48 k-points) on 16 vCPUs (Intel Xeon), summing to 37 min.", "r²SCAN+U single point (20 atoms, 32 k-points, spin-polarised): 22 s on 4 vCPUs (Intel Xeon).", "Together these used 19 vCPU-hours.", "Its runs, timed or not, include those on the perfect crystal."]}}